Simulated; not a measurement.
{"material": "amorphous GaYO₃ on 3C-SiC", "family": "amorphous insulators on silicon, germanium and other cubic channels", "design": {"channel": "3C-SiC", "host": "Ga", "guest": "Y", "share": 0.5, "nitrogen": 0}, "what": "one periodic stack of amorphous GaYO₃ and 3C-SiC(001), with two interfaces", "formula": "Ga17Y17C60O71Si70", "method": "A stack is periodic, with two abrupt interfaces on 3C-SiC(001), and has no native oxide, interlayer, hydrogen or fixed charge. Both of the channel's faces end in Si. The insulator has just enough extra anions to take the electrons of the faces' cut bonds. The insulator was melted and quenched between the faces by the learned potential PET-MAD, with every mass set to 25 u, under restraints that keep the channel whole, its back bonds free of anions, the anions apart and the film unpolarised. Then r²SCAN relaxed it for up to about eight steps at one k-point, with the channel's inner planes held, and lined up the two sides by the potentials at their atoms. The insulator's edges are medians over 6 cells of the glass alone, which PET-MAD quenched and r²SCAN relaxed. They are from PBE0 with 1/ε∞ of exact exchange, in one snapshot of PET-MAD's zero-point and 300 K vibrations. The channel's edges are HSE06's at r²SCAN's lattice, with the valence edge raised as spin–orbit coupling raises r²SCAN's. The code is our DFT code, but for the channel's lattice and spin–orbit shift and the glass's ε∞, which are VASP's.", "check_against_measurements": {"summary": "This method failed its check, against internal photoemission from one group on 12 channels and photoemission from seven groups on silicon. Between channels, a change in the insulator's conduction edge over the channel's valence edge was 0.68 eV off (root mean square), where 0.5 was allowed and predicting no change gives 0.70. A change of insulator was 0.69 eV off for electrons, against 0.64, and 0.87 for holes, against 0.92. Without silica, both were about twice as far off as predicting no change. Against internal photoemission, the conduction edges of insulators other than silica lay 0.5 eV too low on silicon, on average, and 0.5 eV too high on germanium. Barriers for holes were 0.7 eV too high on average, and Al₂O₃'s and HfO₂'s on silicon 0.9 to 2.3 eV too high. Nine of the alloy channels weren't compared, SiGe among them. The channel's gap, which the barrier for electrons subtracts, is unchecked, as are the density, the permittivity and the bonds.", "properties": {}}, "caveats": ["The potential feels no long-range field, and it sets where the ions near the interface end up, and so the interface's dipole. Melting eight pairs again in r²SCAN moved their mean barriers by up to 0.7 eV, and the standard errors leave that out.", "A stack has a gap if r²SCAN gives it over 0.3 eV at its one k-point. The others are averaged in, and the mean is unsound if they are the majority.", "By our own rule, a cell is partly crystallised if its cations' strongest Bragg peak is over half a perfect crystal's. Glassy ones have 0.15 to 0.4 of it, and some lie between.", "The hybrid's gaps of these glasses can miss those of real films by about 2 eV either way. Silica's is 9.9 eV against a measured 8.9 (Afanas'ev and Stesmans, 2000)."], "this_stack": {"electron_barrier_ev": 1.813, "hole_barrier_ev": 1.391, "r2scan_gap_at_one_k_point_ev": 2.44}, "mean_of_all_stacks": {"electron_barrier_ev": 1.646, "hole_barrier_ev": 1.557, "percent_with_a_gap": 100.0}, "partly_crystallised": false, "strongest_bragg_peak_of_the_cations": 0.499, "mean_atom_of_the_channel_faces": {"bonds_to_insulator_anions": 2.0, "bonds_to_insulator_cations": 0.0, "bonds_along_the_face": 0.0, "share_with_under_four_bonds": 0.0}, "largest_force_left_ev_angstrom": 0.097, "quench_ps": 13.8, "structure_from_learned_potential": {"lattice_angstrom": [[8.708, 4.354, 0.0], [-4.354, 8.708, 0.0], [0.0, 0.0, 30.343]], "sites_fractional": [["Si", 0.0046, 0.9999, 0.428], ["Si", 0.296, 0.1009, 0.4295], ["Si", 0.162, 0.4031, 0.4406], ["Si", 0.518, 0.5016, 0.4295], ["Si", 0.4304, 0.8098, 0.436], ["Si", 0.7211, 0.9034, 0.4246], ["Si", 0.5895, 0.1978, 0.4282], ["Si", 0.875, 0.2907, 0.4255], ["Si", 0.7967, 0.5991, 0.4232], ["Si", 0.071, 0.7002, 0.4335], ["C", 0.2428, 0.2581, 0.3991], ["C", 0.3536, 0.9471, 0.3973], ["C", 0.4497, 0.6529, 0.3979], ["C", 0.5475, 0.3497, 0.3932], ["C", 0.6497, 0.0507, 0.3933], ["C", 0.7538, 0.7514, 0.39], ["C", 0.8437, 0.4453, 0.3913], ["C", 0.9456, 0.1469, 0.393], ["C", 0.0491, 0.8484, 0.3938], ["C", 0.1417, 0.5506, 0.3993], ["Si", 0.0985, 0.2021, 0.3593], ["Si", 0.2021, 0.8966, 0.3597], ["Si", 0.2964, 0.6004, 0.3617], ["Si", 0.3937, 0.3028, 0.3597], ["Si", 0.4991, 0.9989, 0.3584], ["Si", 0.5981, 0.7009, 0.3578], ["Si", 0.6954, 0.3978, 0.3565], ["Si", 0.7985, 0.0993, 0.3569], ["Si", 0.9037, 0.8009, 0.3564], ["Si", 0.9995, 0.4987, 0.3586], ["C", 0.15, 0.05, 0.3229], ["C", 0.45, 0.15, 0.3229], ["C", 0.35, 0.45, 0.3229], ["C", 0.65, 0.55, 0.3229], ["C", 0.55, 0.85, 0.3229], ["C", 0.85, 0.95, 0.3229], ["C", 0.75, 0.25, 0.3229], ["C", 0.05, 0.35, 0.3229], ["C", 0.95, 0.65, 0.3229], ["C", 0.25, 0.75, 0.3229], ["Si", 0.0, 0.0, 0.287], ["Si", 0.3, 0.1, 0.287], ["Si", 0.2, 0.4, 0.287], ["Si", 0.5, 0.5, 0.287], ["Si", 0.4, 0.8, 0.287], ["Si", 0.7, 0.9, 0.287], ["Si", 0.6, 0.2, 0.287], ["Si", 0.9, 0.3, 0.287], ["Si", 0.8, 0.6, 0.287], ["Si", 0.1, 0.7, 0.287], ["C", 0.25, 0.25, 0.2511], ["C", 0.35, 0.95, 0.2511], ["C", 0.45, 0.65, 0.2511], ["C", 0.55, 0.35, 0.2511], ["C", 0.65, 0.05, 0.2511], ["C", 0.75, 0.75, 0.2511], ["C", 0.85, 0.45, 0.2511], ["C", 0.95, 0.15, 0.2511], ["C", 0.05, 0.85, 0.2511], ["C", 0.15, 0.55, 0.2511], ["Si", 0.1, 0.2, 0.2152], ["Si", 0.2, 0.9, 0.2152], ["Si", 0.3, 0.6, 0.2152], ["Si", 0.4, 0.3, 0.2152], ["Si", 0.5, 1.0, 0.2152], ["Si", 0.6, 0.7, 0.2152], ["Si", 0.7, 0.4, 0.2152], ["Si", 0.8, 0.1, 0.2152], ["Si", 0.9, 0.8, 0.2152], ["Si", 1.0, 0.5, 0.2152], ["C", 0.15, 0.05, 0.1794], ["C", 0.45, 0.15, 0.1794], ["C", 0.35, 0.45, 0.1794], ["C", 0.65, 0.55, 0.1794], ["C", 0.55, 0.85, 0.1794], ["C", 0.85, 0.95, 0.1794], ["C", 0.75, 0.25, 0.1794], ["C", 0.05, 0.35, 0.1794], ["C", 0.95, 0.65, 0.1794], ["C", 0.25, 0.75, 0.1794], ["Si", 0.0, 0.0, 0.1435], ["Si", 0.3, 0.1, 0.1435], ["Si", 0.2, 0.4, 0.1435], ["Si", 0.5, 0.5, 0.1435], ["Si", 0.4, 0.8, 0.1435], ["Si", 0.7, 0.9, 0.1435], ["Si", 0.6, 0.2, 0.1435], ["Si", 0.9, 0.3, 0.1435], ["Si", 0.8, 0.6, 0.1435], ["Si", 0.1, 0.7, 0.1435], ["C", 0.25, 0.25, 0.1076], ["C", 0.35, 0.95, 0.1076], ["C", 0.45, 0.65, 0.1076], ["C", 0.55, 0.35, 0.1076], ["C", 0.65, 0.05, 0.1076], ["C", 0.75, 0.75, 0.1076], ["C", 0.85, 0.45, 0.1076], ["C", 0.95, 0.15, 0.1076], ["C", 0.05, 0.85, 0.1076], ["C", 0.15, 0.55, 0.1076], ["Si", 0.0965, 0.1957, 0.0699], ["Si", 0.2005, 0.8988, 0.0717], ["Si", 0.3, 0.5996, 0.0729], ["Si", 0.3982, 0.3027, 0.0728], ["Si", 0.502, 0.005, 0.0709], ["Si", 0.5992, 0.7062, 0.0722], ["Si", 0.6971, 0.4002, 0.0716], ["Si", 0.7998, 0.1013, 0.0679], ["Si", 0.9023, 0.8012, 0.0713], ["Si", 0.9996, 0.4949, 0.0722], ["C", 0.1516, 0.0443, 0.0336], ["C", 0.447, 0.1571, 0.0371], ["C", 0.3472, 0.4521, 0.0366], ["C", 0.6464, 0.5559, 0.0381], ["C", 0.5545, 0.8578, 0.033], ["C", 0.8589, 0.9488, 0.0301], ["C", 0.7398, 0.2533, 0.0314], ["C", 0.0425, 0.3449, 0.0334], ["C", 0.9515, 0.6462, 0.038], ["C", 0.2522, 0.7467, 0.0366], ["Si", 0.0242, 0.9677, 0.9925], ["Si", 0.305, 0.1017, 0.0005], ["Si", 0.1993, 0.3927, 0.0013], ["Si", 0.4943, 0.5175, 0.0027], ["Si", 0.3977, 0.8056, 0.0011], ["Si", 0.7128, 0.8876, 0.9948], ["Si", 0.5728, 0.2294, 0.9957], ["Si", 0.8826, 0.3198, 0.9947], ["Si", 0.7986, 0.6016, 0.0046], ["Si", 0.1054, 0.6791, 0.0029], ["O", 0.0581, 0.81, 0.9737], ["O", 0.5241, 0.472, 0.643], ["Ga", 0.8328, 0.5537, 0.847], ["O", 0.1906, 0.4515, 0.4907], ["O", 0.7109, 0.702, 0.6964], ["O", 0.4072, 0.6653, 0.6993], ["Y", 0.8549, 0.1721, 0.8846], ["O", 0.7926, 0.9952, 0.6908], ["Y", 0.2321, 0.6832, 0.5361], ["O", 0.4462, 0.4449, 0.4728], ["O", 0.2031, 0.8997, 0.5642], ["O", 0.3989, 0.7442, 0.7942], ["O", 0.4805, 0.6407, 0.5461], ["Y", 0.1651, 0.8733, 0.6417], ["O", 0.4068, 0.2107, 0.7086], ["O", 0.9238, 0.6403, 0.4541], ["O", 0.3848, 0.7962, 0.4869], ["O", 0.7487, 0.7302, 0.9737], ["O", 0.2194, 0.4031, 0.657], ["O", 0.6383, 0.5961, 0.8504], ["O", 0.7482, 0.8022, 0.5497], ["O", 0.6323, 0.2056, 0.8734], ["O", 0.8437, 0.4736, 0.9747], ["Y", 0.6659, 0.4752, 0.7018], ["Ga", 0.1263, 0.0332, 0.7428], ["O", 0.234, 0.6547, 0.6182], ["O", 0.3052, 0.0268, 0.7919], ["O", 0.5365, 0.9581, 0.7296], ["O", 0.3219, 0.128, 0.8827], ["O", 0.0186, 0.5759, 0.5568], ["Y", 0.3849, 0.131, 0.5572], ["O", 0.9918, 0.7444, 0.6642], ["O", 0.1441, 0.6014, 0.7443], ["Ga", 0.3579, 0.8899, 0.834], ["O", 0.1536, 0.5385, 0.9754], ["O", 0.6231, 0.1863, 0.7746], ["O", 0.9047, 0.4816, 0.7111], ["O", 0.8428, 0.3699, 0.8341], ["O", 0.1117, 0.1124, 0.6828], ["Ga", 0.8318, 0.6235, 0.5553], ["Y", 0.5663, 0.0902, 0.6666], ["O", 0.9043, 0.0948, 0.5284], ["O", 0.374, 0.2875, 0.8066], ["O", 0.1483, 0.0516, 0.4543], ["Y", 0.9017, 0.1535, 0.6512], ["Y", 0.5896, 0.3553, 0.8229], ["Y", 0.0258, 0.4263, 0.7682], ["Y", 0.9882, 0.831, 0.837], ["O", 0.6614, 0.5619, 0.4514], ["Y", 0.6994, 0.8094, 0.8953], ["O", 0.0435, 0.0387, 0.944], ["O", 0.7106, 0.1147, 0.6026], ["O", 0.5219, 0.1338, 0.956], ["Ga", 0.3548, 0.5444, 0.6502], ["O", 0.799, 0.5905, 0.6154], ["O", 0.7094, 0.9617, 0.9476], ["O", 0.3588, 0.1155, 0.6271], ["O", 0.9343, 0.3325, 0.6045], ["Ga", 0.2831, 0.7226, 0.7429], ["O", 0.3401, 0.948, 0.9742], ["O", 0.113, 0.2109, 0.7693], ["O", 0.981, 0.9261, 0.7667], ["O", 0.2208, 0.8833, 0.7158], ["O", 0.7341, 0.2469, 0.4536], ["Ga", 0.5414, 0.4733, 0.5244], ["O", 0.1665, 0.1855, 0.5481], ["Ga", 0.1688, 0.0324, 0.9002], ["O", 0.7366, 0.4716, 0.534], ["O", 0.5087, 0.9181, 0.8692], ["Ga", 0.2236, 0.1836, 0.824], ["Ga", 0.2651, 0.2232, 0.6688], ["O", 0.0047, 0.3334, 0.4566], ["Y", 0.6861, 0.3655, 0.6019], ["O", 0.5936, 0.8497, 0.4548], ["Ga", 0.0611, 0.0253, 0.5564], ["Y", 0.0214, 0.5296, 0.6377], ["Y", 0.7861, 0.8187, 0.6348], ["Ga", 0.5035, 0.0954, 0.8977], ["O", 0.4487, 0.661, 0.9748], ["O", 0.2507, 0.248, 0.9754], ["O", 0.5874, 0.507, 0.7666], ["Y", 0.7431, 0.999, 0.7639], ["O", 0.8203, 0.9616, 0.8557], ["O", 0.8591, 0.9487, 0.4525], ["O", 0.0699, 0.1345, 0.857], ["O", 0.5424, 0.3847, 0.974], ["O", 0.7229, 0.7879, 0.7822], ["Ga", 0.7445, 0.0214, 0.551], ["Y", 0.0153, 0.3434, 0.5346], ["O", 0.1954, 0.8702, 0.8657], ["O", 0.8845, 0.236, 0.9504], ["Ga", 0.554, 0.8031, 0.5245], ["O", 0.445, 0.147, 0.4555], ["O", 0.5058, 0.3179, 0.5569], ["Y", 0.9163, 0.7172, 0.7333], ["O", 0.8864, 0.6905, 0.8839], ["O", 0.5616, 0.9905, 0.5343], ["O", 0.7123, 0.2768, 0.6701], ["Ga", 0.4384, 0.1483, 0.7641], ["O", 0.1392, 0.757, 0.4764], ["Ga", 0.5824, 0.6719, 0.7958], ["O", 0.9729, 0.9721, 0.61], ["O", 0.5629, 0.8745, 0.6403], ["O", 0.9448, 0.6186, 0.8009], ["Ga", 0.5446, 0.7991, 0.6955]]}, "structure_after_r2scan": {"lattice_angstrom": [[8.708, 4.354, 0.0], [-4.354, 8.708, 0.0], [0.0, 0.0, 30.343]], "sites_fractional": [["Si", 0.0068, 0.0006, 0.4288], ["Si", 0.2996, 0.1007, 0.4303], ["Si", 0.1671, 0.3957, 0.4381], ["Si", 0.5225, 0.5024, 0.4326], ["Si", 0.428, 0.8127, 0.4367], ["Si", 0.725, 0.9043, 0.4247], ["Si", 0.5934, 0.1982, 0.4289], ["Si", 0.8786, 0.2922, 0.4266], ["Si", 0.8047, 0.6015, 0.4242], ["Si", 0.0816, 0.6946, 0.4325], ["C", 0.2453, 0.2551, 0.3985], ["C", 0.3559, 0.9481, 0.3975], ["C", 0.4508, 0.6524, 0.3999], ["C", 0.5483, 0.3512, 0.3948], ["C", 0.6518, 0.0511, 0.3937], ["C", 0.7568, 0.7517, 0.3905], ["C", 0.8461, 0.4463, 0.392], ["C", 0.9474, 0.1475, 0.3936], ["C", 0.0522, 0.8479, 0.3948], ["C", 0.1435, 0.5456, 0.3979], ["Si", 0.0995, 0.2014, 0.3593], ["Si", 0.2034, 0.8973, 0.3599], ["Si", 0.298, 0.5992, 0.362], ["Si", 0.3958, 0.303, 0.3601], ["Si", 0.5009, 0.9994, 0.3587], ["Si", 0.5997, 0.7011, 0.3587], ["Si", 0.6965, 0.3989, 0.3573], ["Si", 0.8002, 0.1, 0.3573], ["Si", 0.9057, 0.8011, 0.3568], ["Si", 0.0001, 0.498, 0.3584], ["C", 0.15, 0.05, 0.3229], ["C", 0.45, 0.15, 0.3229], ["C", 0.35, 0.45, 0.3229], ["C", 0.65, 0.55, 0.3229], ["C", 0.55, 0.85, 0.3229], ["C", 0.85, 0.95, 0.3229], ["C", 0.75, 0.25, 0.3229], ["C", 0.05, 0.35, 0.3229], ["C", 0.95, 0.65, 0.3229], ["C", 0.25, 0.75, 0.3229], ["Si", 0.0, 0.0, 0.287], ["Si", 0.3, 0.1, 0.287], ["Si", 0.2, 0.4, 0.287], ["Si", 0.5, 0.5, 0.287], ["Si", 0.4, 0.8, 0.287], ["Si", 0.7, 0.9, 0.287], ["Si", 0.6, 0.2, 0.287], ["Si", 0.9, 0.3, 0.287], ["Si", 0.8, 0.6, 0.287], ["Si", 0.1, 0.7, 0.287], ["C", 0.25, 0.25, 0.2511], ["C", 0.35, 0.95, 0.2511], ["C", 0.45, 0.65, 0.2511], ["C", 0.55, 0.35, 0.2511], ["C", 0.65, 0.05, 0.2511], ["C", 0.75, 0.75, 0.2511], ["C", 0.85, 0.45, 0.2511], ["C", 0.95, 0.15, 0.2511], ["C", 0.05, 0.85, 0.2511], ["C", 0.15, 0.55, 0.2511], ["Si", 0.1, 0.2, 0.2152], ["Si", 0.2, 0.9, 0.2152], ["Si", 0.3, 0.6, 0.2152], ["Si", 0.4, 0.3, 0.2152], ["Si", 0.5, 1.0, 0.2152], ["Si", 0.6, 0.7, 0.2152], ["Si", 0.7, 0.4, 0.2152], ["Si", 0.8, 0.1, 0.2152], ["Si", 0.9, 0.8, 0.2152], ["Si", 1.0, 0.5, 0.2152], ["C", 0.15, 0.05, 0.1794], ["C", 0.45, 0.15, 0.1794], ["C", 0.35, 0.45, 0.1794], ["C", 0.65, 0.55, 0.1794], ["C", 0.55, 0.85, 0.1794], ["C", 0.85, 0.95, 0.1794], ["C", 0.75, 0.25, 0.1794], ["C", 0.05, 0.35, 0.1794], ["C", 0.95, 0.65, 0.1794], ["C", 0.25, 0.75, 0.1794], ["Si", 0.0, 0.0, 0.1435], ["Si", 0.3, 0.1, 0.1435], ["Si", 0.2, 0.4, 0.1435], ["Si", 0.5, 0.5, 0.1435], ["Si", 0.4, 0.8, 0.1435], ["Si", 0.7, 0.9, 0.1435], ["Si", 0.6, 0.2, 0.1435], ["Si", 0.9, 0.3, 0.1435], ["Si", 0.8, 0.6, 0.1435], ["Si", 0.1, 0.7, 0.1435], ["C", 0.25, 0.25, 0.1076], ["C", 0.35, 0.95, 0.1076], ["C", 0.45, 0.65, 0.1076], ["C", 0.55, 0.35, 0.1076], ["C", 0.65, 0.05, 0.1076], ["C", 0.75, 0.75, 0.1076], ["C", 0.85, 0.45, 0.1076], ["C", 0.95, 0.15, 0.1076], ["C", 0.05, 0.85, 0.1076], ["C", 0.15, 0.55, 0.1076], ["Si", 0.0978, 0.1959, 0.0703], ["Si", 0.2001, 0.8992, 0.0715], ["Si", 0.3, 0.6001, 0.0728], ["Si", 0.3985, 0.3024, 0.0729], ["Si", 0.5029, 0.0044, 0.0707], ["Si", 0.6004, 0.7051, 0.0719], ["Si", 0.6977, 0.3999, 0.072], ["Si", 0.8001, 0.0999, 0.0679], ["Si", 0.9025, 0.8009, 0.0705], ["Si", 0.0005, 0.4948, 0.0726], ["C", 0.1522, 0.0457, 0.0338], ["C", 0.4482, 0.157, 0.0377], ["C", 0.3482, 0.4524, 0.0373], ["C", 0.6481, 0.5544, 0.0383], ["C", 0.5563, 0.8562, 0.0329], ["C", 0.859, 0.9492, 0.0291], ["C", 0.7419, 0.2533, 0.0334], ["C", 0.0458, 0.3459, 0.0352], ["C", 0.9522, 0.6437, 0.0382], ["C", 0.2521, 0.7473, 0.0368], ["Si", 0.0291, 0.9736, 0.9909], ["Si", 0.3056, 0.1033, 0.0014], ["Si", 0.2006, 0.394, 0.0024], ["Si", 0.4952, 0.5159, 0.0034], ["Si", 0.3991, 0.8037, 0.0015], ["Si", 0.7138, 0.8828, 0.9939], ["Si", 0.5789, 0.2293, 0.9979], ["Si", 0.8891, 0.312, 0.9981], ["Si", 0.8018, 0.5933, 0.0048], ["Si", 0.1048, 0.6795, 0.0031], ["O", 0.0557, 0.8109, 0.9749], ["O", 0.5846, 0.4611, 0.6452], ["Ga", 0.8981, 0.5252, 0.8496], ["O", 0.2147, 0.4265, 0.4876], ["O", 0.7773, 0.6944, 0.7012], ["O", 0.4779, 0.6496, 0.7024], ["Y", 0.9186, 0.1508, 0.8896], ["O", 0.8555, 0.9932, 0.6934], ["Y", 0.2694, 0.6732, 0.5356], ["O", 0.4669, 0.4536, 0.4795], ["O", 0.2431, 0.8766, 0.5666], ["O", 0.4663, 0.7241, 0.7967], ["O", 0.5267, 0.6538, 0.543], ["Y", 0.2245, 0.86, 0.6439], ["O", 0.4723, 0.1914, 0.7123], ["O", 0.933, 0.6455, 0.4545], ["O", 0.3917, 0.8244, 0.4893], ["O", 0.7566, 0.7235, 0.974], ["O", 0.2804, 0.3929, 0.6647], ["O", 0.7023, 0.5753, 0.854], ["O", 0.8315, 0.8094, 0.5603], ["O", 0.6934, 0.1725, 0.8782], ["O", 0.8455, 0.4613, 0.9757], ["Y", 0.7293, 0.4672, 0.7037], ["Ga", 0.1946, 0.0155, 0.7449], ["O", 0.2937, 0.6395, 0.6209], ["O", 0.3676, 0.0033, 0.7941], ["O", 0.6028, 0.9436, 0.7343], ["O", 0.3876, 0.086, 0.8844], ["O", 0.0737, 0.5657, 0.5584], ["Y", 0.446, 0.1454, 0.5575], ["O", 0.0554, 0.7332, 0.667], ["O", 0.2125, 0.5975, 0.7468], ["Ga", 0.4172, 0.8682, 0.8371], ["O", 0.1537, 0.5382, 0.9765], ["O", 0.6911, 0.1631, 0.7793], ["O", 0.9773, 0.4666, 0.7104], ["O", 0.8937, 0.3405, 0.845], ["O", 0.1784, 0.1006, 0.6855], ["Ga", 0.89, 0.6251, 0.5589], ["Y", 0.6338, 0.0831, 0.6689], ["O", 0.9596, 0.0873, 0.5312], ["O", 0.4413, 0.2622, 0.8098], ["O", 0.152, 0.0505, 0.4546], ["Y", 0.9664, 0.1505, 0.654], ["Y", 0.6564, 0.328, 0.8286], ["Y", 0.1133, 0.4095, 0.764], ["Y", 0.0485, 0.8027, 0.8384], ["O", 0.6709, 0.5627, 0.4531], ["Y", 0.761, 0.7818, 0.8948], ["O", 0.0788, 0.0305, 0.9414], ["O", 0.7692, 0.1101, 0.6041], ["O", 0.5451, 0.129, 0.9589], ["Ga", 0.4155, 0.5327, 0.6533], ["O", 0.8592, 0.5806, 0.6189], ["O", 0.7111, 0.9459, 0.9445], ["O", 0.4291, 0.1207, 0.6273], ["O", 0.994, 0.3246, 0.6052], ["Ga", 0.355, 0.7138, 0.7451], ["O", 0.3444, 0.9484, 0.9749], ["O", 0.1797, 0.1908, 0.7723], ["O", 0.0501, 0.9038, 0.7685], ["O", 0.2928, 0.8711, 0.7164], ["O", 0.7377, 0.2469, 0.4546], ["Ga", 0.5975, 0.4848, 0.5235], ["O", 0.2231, 0.1733, 0.5504], ["Ga", 0.2246, 0.0084, 0.9024], ["O", 0.7886, 0.4816, 0.5354], ["O", 0.5715, 0.8847, 0.87], ["Ga", 0.2912, 0.1603, 0.8274], ["Ga", 0.3322, 0.2112, 0.6721], ["O", 0.0094, 0.3339, 0.4572], ["Y", 0.7462, 0.3613, 0.603], ["O", 0.5981, 0.8479, 0.4547], ["Ga", 0.1152, 0.0155, 0.5595], ["Y", 0.0828, 0.5182, 0.6387], ["Y", 0.8529, 0.8133, 0.6386], ["Ga", 0.572, 0.0566, 0.9039], ["O", 0.4484, 0.6587, 0.976], ["O", 0.2539, 0.2505, 0.9768], ["O", 0.6637, 0.4847, 0.7706], ["Y", 0.8115, 0.9801, 0.7663], ["O", 0.8917, 0.9381, 0.8616], ["O", 0.861, 0.9506, 0.4536], ["O", 0.1363, 0.1234, 0.8605], ["O", 0.5431, 0.3824, 0.9755], ["O", 0.7968, 0.7684, 0.7891], ["Ga", 0.8032, 0.0043, 0.5546], ["Y", 0.0625, 0.3251, 0.5347], ["O", 0.2512, 0.845, 0.8678], ["O", 0.9099, 0.2064, 0.9595], ["Ga", 0.5634, 0.8203, 0.5198], ["O", 0.4494, 0.1467, 0.4567], ["O", 0.5654, 0.3287, 0.557], ["Y", 0.9847, 0.6954, 0.7363], ["O", 0.9519, 0.6636, 0.886], ["O", 0.6162, 0.9902, 0.5357], ["O", 0.7761, 0.2715, 0.6716], ["Ga", 0.5075, 0.1218, 0.7672], ["O", 0.1749, 0.7275, 0.4729], ["Ga", 0.6514, 0.6506, 0.799], ["O", 0.036, 0.9706, 0.6148], ["O", 0.629, 0.8672, 0.6443], ["O", 0.0106, 0.579, 0.8024], ["Ga", 0.6096, 0.7889, 0.6984]]}, "definitions": "The barrier for holes is the channel's valence edge less the insulator's, and that for electrons is the insulator's conduction edge less the channel's. By our own rule, the glass's valence edge passes over one filled level for every 20 anions, which in oxides usually puts it 0.2 to 0.7 eV under the highest, and with nitrogen can put it further. Its conduction edge passes over up to as many empty levels that are spread over fewer than ten atoms.", "run_times": ["r²SCAN and HSE06 on the channel's crystal in our DFT code (8 atoms): 9 s on 16 vCPUs (AMD EPYC).", "melt, quench and vibrations of the glass with PET-MAD, 6 runs (110 atoms): 2,255 to 2,352 s each on 4 vCPUs (AMD EPYC).", "r²SCAN relaxation of the glass in our DFT code, 6 runs (110 atoms): 158 to 882 s each on 16 vCPUs (AMD EPYC, Intel Xeon).", "levels of the glass in our DFT code, once with HSE06 and twice with dielectric-dependent PBE0, 6 runs (110 atoms): 280 to 1,529 s each on 16 vCPUs (AMD EPYC, Intel Xeon).", "melt and quench of the insulator on the channel with PET-MAD, 10 runs (235 atoms): 532 to 2,068 s each on 16 vCPUs (AMD EPYC, Intel Xeon).", "r²SCAN relaxation of the stack in our DFT code, 10 runs (235 atoms): 98 to 202 s each on 16 vCPUs (AMD EPYC, Intel Xeon)."]}